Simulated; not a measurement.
{"formula": "CdS", "space_group": "P6_3mc", "property": "surface energy and band edges", "of": {"face": "(2 1 -3 0)", "termination": "CdS, with CdS at 0.45 Å beneath it as cut"}, "method": {"name": "r²SCAN+rVV10 on a slab, with HSE06 for the band edges that are marked so", "program": "dft", "known_error": "In our tests on ten faces, ionisation energies were on average 0.4 eV off in HSE06 and 0.8 in r²SCAN, and up to 1.1 and 1.7 too low (MgO), and seven faces' affinities 0.3 and 0.4 eV off on average, and up to 0.9 and 1.2; the surface energy is untested."}, "notes": ["The band edges are the crystal's own, and leave out the face's states in the gap.", "The cut breaks 9.0 Cd–S (2.53 Å) bonds per nm², for the two new faces together.", "The slab is bare and stoichiometric. A learned potential (PET-OMat) chose its cut and starting positions, from which r²SCAN+rVV10 relaxed it, with its middle held. A reconstruction may have been missed.", "The remaining notes are on the crystal's structure and ground state.", "A crystal with this formula and space group has been made, but this one began from another, predicted structure, and needn't have the same arrangement of atoms.", "The gap in r²SCAN+rVV10 is typically 20 to 30% too narrow, by our tests."], "caution": "Some of these results are doubtful; see the notes after them.", "structure": {"cell": {"a": 4.139, "c": 20.245}, "sites": [["Cd", "2a", 0, 0, 0], ["Cd", "2b", "1/3", "2/3", 0.1665], ["Cd", "2b", "1/3", "2/3", 0.8332], ["S", "2a", 0, 0, 0.1252], ["S", "2b", "1/3", "2/3", 0.2917], ["S", "2b", "1/3", "2/3", 0.9584]], "relaxed_in": "r²SCAN+rVV10", "starting_structure": "a calculated one from the Alexandria database", "slab": {"atoms": 144, "thickness_A": 16.3, "surface_cell": {"a": 10.95, "b": 20.24, "gamma": 90.0}}}, "values": {"surface_energy_J_per_m2": 0.68, "ionisation_energy_eV": 6.41, "electron_affinity_eV": 4.86, "ionisation_energy_hse06_eV": 6.78, "electron_affinity_hse06_eV": 4.61, "gap_at_face_eV": 0.51, "filled_surface_states_above_valence_top_eV": 1.04, "tensile_surface_stress_averaged_over_directions_N_per_m": 0.1, "outer_atoms_move_out_from_slab_middle_A": {"Cd": {"least": -0.91, "greatest": -0.34}, "S": 0.17}}, "measured": ["Measured on CdS (wurtzite, P63mc): electron affinity 4.73 eV.", "Measured on CdS (phase not stated): ionisation energy 7.26 eV (photothreshold)."], "ground_state": {"method": "r²SCAN+rVV10", "program": "dft", "energy_above_hull_meV_per_atom": 0, "magnetic_order": "none"}, "notes_on_the_results": {"notes": ["Relaxing moves Cd atoms by up to 1.2 Å, so the values are of a face that has rearranged, and may no longer end as it was cut.", "Another cut of this face gives 0.63 J/m²."]}, "run_times": {"this_property": ["The learned potential PET-OMat, first guess at the structure, which DFT may not use (12 atoms): 9 s on 4 vCPUs (AMD EPYC).", "The learned potential PET-OMat, screening and relaxations of candidate slabs, 3 runs (at most 128 atoms): from 89 s (1 face) to 5.2 min (13 faces) on 16 vCPUs (AMD EPYC), summing to 10 min.", "r²SCAN+rVV10 relaxation in a fixed cell, 11 runs (cell with vacuum): from 29 s (36 atoms, 4 k-points, 5 steps) to 2.4 min (144 atoms, 2 k-points, 5 steps) on 16 vCPUs (AMD EPYC), summing to 14 min.", "r²SCAN+rVV10 single point, 15 runs: from 19 s (12 atoms, 150 k-points) to 3.0 min (144 atoms, 6 k-points, cell with vacuum) on 16 vCPUs (AMD EPYC), summing to 15 min.", "r²SCAN+rVV10 single point, 5 runs: from 13 s (12 atoms, 36 k-points) to 62 s (36 atoms, 4 k-points, cell with vacuum) on 4 vCPUs (AMD EPYC), summing to 3.1 min.", "r²SCAN+rVV10 single point with band energies, 5 runs (cell with vacuum): from 2.2 min (60 atoms, 14 k-points, bands at 15 k-points) to 7.3 min (144 atoms, 6 k-points, bands at 9 k-points) on 16 vCPUs (AMD EPYC), summing to 21 min.", "r²SCAN+rVV10 single point with band energies, 2 runs (12 atoms, bands at 1 k-point): 11 s (25 k-points) and 17 s (72 k-points) on 4 vCPUs (AMD EPYC).", "HSE06 single point (12 atoms, 72 k-points): 38 s on 16 vCPUs (AMD EPYC).", "HSE06 single point, 5 runs (cell with vacuum): from 1.9 min (36 atoms, 4 k-points) to 7.1 min (96 atoms, 2 k-points) on 16 vCPUs, summing to 21 min.", "Together these used 22 vCPU-hours.", "These runs were for 5 cuts of its faces together."]}}